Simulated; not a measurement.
{"formula": "TiIrPtAl", "space_group": "I-4m2", "property": "surface energy and work function", "of": {"face": "(1 1 2)", "termination": "TiIrPtAl, with TiIrPtAl at 2.23 Å beneath it as cut"}, "method": {"name": "r²SCAN on a slab", "program": "dft", "known_error": "In our r²SCAN tests, work functions were 0.2 eV too low on average and up to 0.7 (37 faces of 16 crystals), and five elements' mean surface energies within 21% of measurement; compounds' are untested."}, "notes": ["The surface stress is rough: in our test on one face of a metal, it went from 0.8 to 1.9 N/m with the mesh and the thickness.", "The cut breaks 7.7 Ir–Al (2.70 Å), 7.7 Ir–Pt (2.83 Å), 7.7 Pt–Al (2.70 Å), 7.7 Ti–Al (2.83 Å), 7.7 Ti–Ir (2.70 Å) and 7.7 Ti–Pt (2.70 Å) bonds per nm², for the two new faces together.", "The slab is bare and stoichiometric. A learned potential (PET-OMat) chose its cut and starting positions, from which r²SCAN relaxed it. A reconstruction may have been missed, and no other thickness was tried.", "The values leave out spin–orbit coupling."], "structure": {"cell": {"a": 4.007, "c": 7.249}, "sites": [["Ti", "2a", 0, 0, 0], ["Ir", "2c", 0, 0.5, 0.25], ["Pt", "2d", 0, 0.5, 0.75], ["Al", "2b", 0, 0, 0.5]], "relaxed_in": "r²SCAN", "starting_structure": "a calculated one from the Alexandria database", "slab": {"atoms": 28, "thickness_A": 15.6, "surface_cell": {"a": 4.6, "b": 5.67, "gamma": 90.0}}}, "values": {"surface_energy_J_per_m2": 1.78, "work_function_eV": 4.54, "tensile_surface_stress_averaged_over_directions_N_per_m": 2.8, "outer_atoms_move_out_from_slab_middle_A": {"Pt": -0.1, "Ir": -0.15, "Al": 0.05, "Ti": -0.01}}, "ground_state": {"method": "r²SCAN", "program": "dft", "energy_above_hull_meV_per_atom": 8, "magnetic_order": "none"}, "run_times": {"this_property": ["The learned potential PET-OMat, first guess at the structure, which DFT may not use (4 atoms): 6 s on 4 vCPUs (AMD EPYC).", "The learned potential PET-OMat, screening and relaxations of candidate slabs, 3 runs (at most 112 atoms): from 28 s (1 face) to 99 s (13 faces) on 16 vCPUs (AMD EPYC), summing to 2.6 min.", "r²SCAN relaxation in a fixed cell, 6 runs (cell with vacuum): from 27 s (16 atoms, 81 k-points, 5 steps) to 2.5 min (32 atoms, 40 k-points, 6 steps) on 16 vCPUs, summing to 6.6 min.", "r²SCAN single point, 8 runs: from 14 s (8 atoms, 1,800 k-points) to 1.9 min (28 atoms, 120 k-points, cell with vacuum) on 16 vCPUs, summing to 5.5 min.", "r²SCAN single point, 3 runs (4 atoms): from 79 s (3,528 k-points) to 83 s (3,724 k-points) on 4 vCPUs (Intel Xeon), summing to 4.0 min.", "Together these used 4.2 vCPU-hours.", "These runs were for 6 cuts of its faces together."]}}